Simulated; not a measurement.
{"formula": "YRh2Si2", "space_group": "I4/mmm", "property": "phonon spectrum", "method": {"name": "harmonic phonons by finite displacements in r²SCAN", "program": "The DFT code for the forces and phonopy 4.13 for the interpolation, with our own scripts for the force constants and sums", "known_error": "In our tests on crystals that r²SCAN makes metals without moments, the entropy at 298 K was typically 2% from the measured one and at worst 13% too low (13 crystals), the highest optical frequency at Γ, without any longitudinal shift, typically 4% and at worst 14% (14), and the zone's boundary wasn't tested."}, "notes": ["The force constants are from frozen waves at 10 distinct wavevectors, on a superlattice that is at least 11 Å across.", "The electrons are smeared by 0.15 eV, which weakens any anomaly that comes from the Fermi surface.", "The sums over the modes are given whether or not the crystal survives to each temperature, and leave out anharmonicity, thermal expansion and the electrons' part.", "The k-points can move a metal's low modes far: in our tests a denser mesh raised one by half in one metal, and made a large imaginary one real in another.", "An instability that the Fermi surface causes between the calculated wavevectors could be missed, as could a weak one to a uniform strain.", "The Debye temperature is that of a Debye spectrum with the same mean frequency, and can lie far from the usual one, which rests on the sound waves.", "The dispersion's lines are in the reciprocal axes of the conventional cell, and run from Γ up to the wave that doubles the primitive cell. A point with * is interpolated, which is least sure for the lowest branches, and can make a real mode imaginary.", "Wavevectors q are in the reciprocal axes of the conventional cell."], "values": {"has_imaginary_modes": false, "highest_frequency_cm-1": 443, "optical_frequencies_at_gamma_cm-1": [136, 136, 154, 164, 221, 221, 328, 344, 344, 353, 353, 443], "frequencies_at_zone_boundary_cm-1": {"q = (0, 0, 1)": [94, 94, 121, 121, 134, 144, 165, 208, 208, 339, 339, 340, 348, 348, 352], "q = (1/2, 0, 1/2)": [120, 131, 136, 139, 159, 161, 173, 194, 205, 320, 340, 348, 350, 360, 389], "q = (1/2, 1/2, 0)": [124, 125, 129, 131, 139, 167, 167, 181, 221, 330, 339, 346, 377, 381, 382]}, "dispersion_cm-1": {"(ζ, 0, 0)": {"ζ = 0": [0, 0, 0, 136, 136, 154, 163, 221, 221, 328, 344, 344, 353, 353, 443], "ζ = 1/4*": [74, 79, 117, 144, 148, 152, 160, 209, 222, 322, 342, 347, 351, 360, 416], "ζ = 1/2": [127, 130, 131, 136, 160, 164, 170, 195, 204, 319, 339, 348, 349, 367, 387], "ζ = 3/4*": [114, 117, 121, 132, 149, 151, 162, 197, 219, 328, 344, 344, 346, 360, 362], "ζ = 1": [94, 94, 121, 121, 134, 144, 165, 208, 208, 339, 339, 340, 348, 348, 352]}, "(ζ, ζ, 0)": {"ζ = 0": [0, 0, 0, 136, 136, 154, 163, 221, 221, 328, 344, 344, 353, 353, 443], "ζ = 1/8*": [47, 53, 92, 138, 147, 156, 157, 218, 221, 323, 343, 347, 354, 356, 427], "ζ = 1/4": [90, 99, 140, 145, 146, 158, 171, 206, 210, 320, 341, 357, 357, 361, 398], "ζ = 3/8*": [119, 126, 134, 135, 138, 163, 184, 188, 208, 324, 340, 352, 370, 374, 384], "ζ = 1/2": [124, 125, 129, 131, 139, 167, 167, 181, 221, 330, 339, 346, 377, 381, 382]}, "(0, 0, ζ)": {"ζ = 0": [0, 0, 0, 136, 136, 154, 163, 221, 221, 328, 344, 344, 353, 353, 443], "ζ = 1/4*": [31, 31, 51, 135, 135, 157, 161, 220, 220, 326, 343, 343, 353, 353, 435], "ζ = 1/2": [59, 59, 96, 132, 132, 155, 162, 218, 218, 324, 342, 342, 352, 352, 412], "ζ = 3/4*": [83, 83, 126, 126, 126, 146, 164, 212, 212, 326, 340, 340, 350, 350, 379], "ζ = 1": [94, 94, 121, 121, 134, 144, 165, 208, 208, 339, 339, 340, 348, 348, 352]}}, "density_of_states": {"bin_width_cm-1": 25, "percent_of_modes": [0, 0, 1, 3, 8, 20, 11, 8, 9, 0, 0, 0, 5, 15, 12, 6, 1, 0]}, "mean_frequency_cm-1": 233, "mean_frequency_by_element_cm-1": {"Y": 137, "Rh": 183, "Si": 330}, "debye_temperature_of_the_mean_frequency_K": 446, "widest_gap_cm-1": 96, "branch_groups": [{"branches": 9, "range_cm-1": [0, 223], "kinetic_energy_percent": {"Rh": 59, "Y": 33}}, {"branches": 6, "range_cm-1": [319, 443], "kinetic_energy_percent": {"Si": 87, "Rh": 12}}], "zero_point_energy_meV_per_atom": 43.3, "vibrational_free_energy_meV_per_atom": {"50 K": 43, "100 K": 41, "200 K": 28, "298 K": 5, "600 K": -105, "1000 K": -310}, "vibrational_entropy_J_per_K_mol_atoms": {"50 K": 1.5, "100 K": 6.9, "200 K": 17.9, "298 K": 26.3, "600 K": 42.6, "1000 K": 55.1}, "isochoric_heat_capacity_J_per_K_mol_atoms": {"50 K": 4.2, "100 K": 11.8, "200 K": 19.5, "298 K": 22.1, "600 K": 24.2, "1000 K": 24.7}, "isochoric_specific_heat_at_298_K_J_per_g_K": 0.316, "mean_on_site_force_constant_N_per_m": {"Y": 103, "Rh": 233, "Si": 189}, "rms_displacement_along_one_axis_at_298_K_Å": {"Y": 0.072, "Rh": 0.059, "Si": 0.065}, "rms_displacement_along_one_axis_at_0_K_Å": {"Y": 0.038, "Rh": 0.032, "Si": 0.045}, "rms_displacement_by_axis_at_298_K_Å": {"Y": {"c": 0.073, "perpendicular to c": 0.072}, "Rh": {"c": 0.066, "perpendicular to c": 0.055}, "Si": {"c": 0.066, "perpendicular to c": 0.065}}}, "structure": {"cell": {"a": 4.039, "c": 9.961}, "sites": [["Y", "2a", 0, 0, 0], ["Rh", "4d", 0, 0.5, 0.25], ["Si", "4e", 0, 0, 0.3774]], "relaxed_in": "r²SCAN", "starting_structure": "a calculated one from the Materials Project"}, "ground_state": {"method": "r²SCAN", "program": "dft", "energy_above_hull_meV_per_atom": 0, "magnetic_order": "none"}, "notes_on_the_results": {"notes": ["The zone's boundary is listed only where a wave doubles the cell. The softest mode there has 87% of its kinetic energy on Rh and 13% on Si, and moves the atoms mostly perpendicular to c. Rh moves furthest."]}, "run_times": {"this_property": ["r²SCAN single point (5 atoms, 1,152 k-points): 9 s on 4 vCPUs (Intel Xeon).", "r²SCAN single point, 35 runs: from 7 s (5 atoms, 1,152 k-points) to 1.7 min (20 atoms, 288 k-points) on 16 vCPUs, summing to 27 min.", "phonopy, phonon spectrum and thermal properties from given force constants (5 atoms): 2 s on 4 vCPUs (AMD EPYC).", "phonopy, phonon density of states from given force constants (5 atoms): 2 s on 4 vCPUs (AMD EPYC).", "phonopy, phonon dispersion from given force constants (5 atoms): 2 s on 4 vCPUs (AMD EPYC).", "Together these used 7.3 vCPU-hours."]}}